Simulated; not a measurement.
{"formula": "CaAlSn", "space_group": "P6_3/mmc", "property": "Bader charges", "method": {"name": "r²SCAN, with Bader's analysis of the density", "program": "our DFT code", "known_error": "In our tests on over 100 crystals, our DFT code's and VASP's mean charges of an element differed by 0.01 e in the median, and by about 0.3 e at most, in perchlorates, where our DFT code's match a calculation with all the electrons."}, "notes": ["Sites are numbered by element in the order of the structure's list, and are given only where an element's atoms differ by 0.05 e or more.", "A Bader charge is not an oxidation state: in a salt it's usually smaller, and in an alloy it also counts how the atoms share the space.", "Our own script averages the atoms' charges, and gives any maximum of the density on a bond between two like atoms of a non-metal or metalloid to those atoms.", "Electrons between the atoms, as in an electride, count as an atom's unless the density has a maximum there.", "The values leave out spin–orbit coupling."], "caution": "The crystal's structure or ground state is in some doubt; see the notes after the results.", "structure": {"cell": {"a": 4.53, "c": 17.525}, "sites": [["Ca", "2a", 0, 0, 0], ["Ca", "2b", 0, 0, 0.25], ["Al", "4f", "1/3", "2/3", 0.1622], ["Sn", "4f", "1/3", "2/3", 0.6147]], "relaxed_in": "r²SCAN", "starting_structure": "a calculated one from the Alexandria database"}, "values": {"mean_charges_e": {"Ca": 1.35, "Al": 0.56, "Sn": -1.91}, "charges_of_unlike_sites_e": {"Ca1": 1.41, "Ca2": 1.29}, "mean_basin_volumes_Å3": {"Ca": 15.2, "Al": 17.9, "Sn": 44.8}}, "ground_state": {"method": "r²SCAN", "program": "our DFT code", "energy_above_hull_meV_per_atom": 11, "magnetic_order": "none"}, "notes_on_the_results": {"notes": ["The remaining notes are on the crystal's structure and ground state.", "Learned potentials relaxed some other structures of this formula and put them higher, and DFT didn't calculate them, so one may still be lower."]}, "run_times": {"this_property": ["Our DFT code, r²SCAN single point with Bader charges (12 atoms, 363 k-points): 24 s on 4 vCPUs (AMD EPYC)."]}}